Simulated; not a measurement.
{"formula": "C17H12BrFN2O2", "space_group": "P-1", "property": "refractive index and optical absorption", "method": {"name": "r²SCAN+rVV10 by independent particles, moved to HSE06's gap, without excitons, local fields, phonons or spin–orbit coupling", "program": "dft", "known_error": "In our tests on three crystals of molecules or rare-gas atoms the refractive index was 6 to 9% too high, partly because their relaxed cells are denser than the measured ones."}, "notes": ["Local fields, which are strong in a molecule or a molecular ion, would lower the index most along its bonds, and can halve the birefringence, though they hardly changed a carbonate's.", "The onsets rest on HSE06's gap, which is too narrow in such crystals, and leave out excitons, which lower a real edge and so take back much of that error, or reverse it. In our two tests, that gap lay 0.3 and 0.4 eV above the measured edge of absorption.", "Coordinates of k are in the reciprocal axes of the conventional cell.", "The remaining notes are on the crystal's structure and ground state.", "In a crystal of molecules, the gap in r²SCAN+rVV10 was typically 35 to 45% narrower than by G₀W₀ in our tests."], "caution": "The crystal's structure or ground state is in some doubt; see the notes after the results.", "values": {"refractive_index_at_long_wavelengths": 1.86, "electronic_permittivity": 3.48, "refractive_index_at_589_nm": 1.98, "refractive_index_at_589_nm_by_polarisation": {"at 42° from a": 1.72, "at 44° from b": 1.9, "at 39° from c": 2.29}, "birefringence_at_long_wavelengths": 0.387, "birefringence_at_589_nm": 0.569, "abbe_number": 6.9, "onset_of_direct_absorption_at_1_per_μm_eV": 3.08, "onset_above_band_gap_eV": 0.25, "onset_of_direct_absorption_at_10_per_μm_eV": 3.08, "direct_absorption_at_589_nm_per_μm": 0, "efficiency_of_an_ideal_solar_cell_0.5_μm_thick_by_direct_absorption_percent": 3.2}, "structure": {"cell": {"a": 4.788, "b": 11.176, "c": 14.373, "alpha": 81.59, "beta": 81.38, "gamma": 75.04}, "sites": [["C", "2i", 0.0316, 0.1026, 0.1886], ["C", "2i", 0.0459, 0.2145, 0.3934], ["C", "2i", 0.0183, 0.2229, 0.1436], ["C", "2i", 0.1311, 0.7331, 0.935], ["C", "2i", 0.1076, 0.9738, 0.8459], ["C", "2i", 0.1923, 0.0577, 0.2743], ["C", "2i", 0.1695, 0.3406, 0.7311], ["C", "2i", 0.1773, 0.7699, 0.5231], ["C", "2i", 0.1817, 0.4504, 0.7626], ["C", "2i", 0.191, 0.9418, 0.5869], ["C", "2i", 0.2288, 0.672, 0.4728], ["C", "2i", 0.2637, 0.8121, 0.9689], ["C", "2i", 0.255, 0.932, 0.9252], ["C", "2i", 0.3609, 0.2978, 0.654], ["C", "2i", 0.3789, 0.519, 0.72], ["C", "2i", 0.4324, 0.5245, 0.3572], ["C", "2i", 0.4357, 0.6354, 0.3921], ["H", "2i", 0.0085, 0.2915, 0.7665], ["H", "2i", 0.139, 0.64, 0.9703], ["H", "2i", 0.0875, 0.6096, 0.4998], ["H", "2i", 0.1005, 0.0672, 0.811], ["H", "2i", 0.1282, 0.2825, 0.1698], ["H", "2i", 0.2428, 0.9562, 0.288], ["H", "2i", 0.2785, 0.4709, 0.3909], ["H", "2i", 0.3948, 0.0879, 0.2648], ["H", "2i", 0.3445, 0.2128, 0.6304], ["H", "2i", 0.3585, 0.993, 0.9522], ["H", "2i", 0.3856, 0.604, 0.7464], ["H", "2i", 0.4736, 0.8908, 0.4685], ["O", "2i", 0.2161, 0.278, 0.3594], ["O", "2i", 0.2607, 0.0348, 0.6022], ["N", "2i", 0.0244, 0.108, 0.3589], ["N", "2i", 0.3041, 0.8701, 0.5149], ["Br", "2i", 0.4552, 0.7553, 0.0796], ["F", "2i", -0.006, 0.4912, 0.8374]], "relaxed_in": "r²SCAN+rVV10", "starting_structure": "a measured one from the Crystallography Open Database"}, "ground_state": {"method": "r²SCAN+rVV10", "program": "dft", "energy_above_hull_meV_per_atom": 270, "magnetic_order": "none"}, "notes_on_the_results": {"notes": ["Every transition is moved up by 0.68 eV, which makes the least direct gap 3.08 eV, as in HSE06. The band gap in HSE06 is 2.83 eV, and without phonons nothing is absorbed between the two.", "The transition across r²SCAN+rVV10's least direct gap, at a point near k = (0.06, −0.33, 0.01), is allowed: its Kane energy 2|p|²/m is 1.13 eV, as a mean over polarisations.", "Some polarisation reaches 1 per μm at 3.08 eV, and each has done so by 3.80 eV. But they don't all reach it at once until 4.48 eV.", "Up to 10 eV, the mean ε₂, smoothed by 0.1 eV, has peaks of 4.1 at 3.2 eV, 3.7 at 5.4 eV and 1.9 at 9.2 eV.", "Sunlight (AM1.5G) offers 2.9 mA/cm² above the band gap of 2.83 eV, of which a film 500 nm thick on a mirror, with no reflection at its front, absorbs 1.4 by direct transitions. With only the radiative loss of a perfect absorber with that gap, a film's efficiency would be 3.2%.", "The remaining notes are on the crystal's structure and ground state.", "Its volume ends 6% smaller and its cell's a ends 7% shorter than in the measured structure from which it began. The calculation leaves out thermal and zero-point expansion."]}, "run_times": {"this_property": ["HSE06 single point with band energies (70 atoms, 12 k-points, bands at 5 k-points): 67 s on 32 vCPUs (Intel Xeon).", "r²SCAN+rVV10 single point with independent-particle optics (70 atoms, 24 k-points, 289 bands, k·p interpolation between the k-points): 53 s on 16 vCPUs (AMD EPYC).", "r²SCAN+rVV10 single point with independent-particle optics (70 atoms, 24 k-points, 1 k-point for the optics, 92 empty bands): 35 s on 16 vCPUs (AMD EPYC).", "Together these used 59 vCPU-minutes."]}}